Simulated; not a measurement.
{"formula": "KMnCrF6", "space_group": "P-31c", "property": "relaxed structure and formation energy", "method": {"name": "r²SCAN+U (U = 1.7 eV on Mn and 1 eV on Cr)", "program": "dft", "known_error": "On oxides and halides with a U in our tests, it missed measured formation enthalpies by 0.03 eV per atom and volumes by 1% on average. Its competing phases and elements may have used any of our builds. Put on one zero, their energies agreed within 0.13 meV per atom in nine of ten, but about one magnetic run in fifty ended in another state."}, "notes": ["A learned potential took the relaxation's first steps, and DFT finished it. No distortion of lower symmetry was looked for, except any that an order of spins or orbitals brings, so the crystal may be unstable against one.", "The hull is built from a list of measured and predicted phases of these elements, in the same method. Most of those were relaxed by a learned potential and then loosely by DFT, which in a few left the potential's cell as it was.", "The energies of the metals with a U, and of O₂, F₂ and Cl₂, each have a shift that is fitted to measured formation enthalpies.", "In our tests on fluorides of Cr and Co, the method favoured the metal's higher valence by about 0.2 eV per metal atom, which bears on the energy above the hull.", "The formation energy is relative to bcc K, Mn's fitted energy, Cr's fitted energy and F₂'s fitted energy.", "In our tests on five chlorides and bromides, the gap in r²SCAN with a U was up to 1.5 eV too narrow. We have tested no fluoride, whose gap may be several eV too narrow.", "r²SCAN+U can choose the wrong magnetic order, or give one to a crystal that really has none."], "caution": "Some of these results are doubtful; see the notes after them.", "values": {"formation_energy_eV_per_atom": -3.053, "energy_above_hull_meV_per_atom": 10, "band_gap_eV": 3.67, "gap_is_direct": true, "least_direct_gap_eV": 3.67, "density_g_per_cm3": 3.03, "volume_Å3_per_atom": 15.83, "magnetic_order": "ferromagnetic", "kind_of_order_is_decided_in_this_method": false, "net_moment_μB_per_formula_unit": 8.0, "dimensions_of_bonding": 3, "is_polar": false, "nearest_neighbours_Å": {"Cr–F": 1.92, "Mn–F": 2.13, "K–F": 2.66}, "neighbours": {"K": "6 F at 2.66 Å [KF₆ octahedron, angles 83 to 97°]", "Mn": "6 F at 2.13 Å [MnF₆ octahedron, angles 74 to 97°]", "Cr": "6 F at 1.92 Å [CrF₆ octahedron, angles 83 to 93°]", "F": "1 Cr at 1.92 Å, 1 Mn at 2.13 Å (Cr–F–Mn 101°) and 1 K at 2.66 Å"}, "shortest_distances_of_other_pairs_Å": {"Mn–Cr": 3.14}, "lowest_mixture_of_other_formulas": [{"formula": "KCrF4", "space_group": "Pnma", "share_of_atoms": 0.667, "formation_energy_eV_per_atom": -3.113, "structure_is_from": "the Materials Project"}, {"formula": "MnF2", "space_group": "P4_2/mnm", "share_of_atoms": 0.333, "formation_energy_eV_per_atom": -2.953, "structure_is_from": "the Materials Project"}], "energy_above_that_mixture_meV_per_atom": 7}, "measured": ["Measured on KMnCrF6 (tetragonal): density 3.43 g/cm³ (pycnometry).", "Measured on KMnCrF6 (tetragonal): density 3.377 g/cm³ (X-ray density)."], "structure": {"cell": {"a": 5.43, "c": 11.156}, "sites": [["K", "2b", 0, 0, 0], ["Mn", "2c", "1/3", "2/3", 0.25], ["Cr", "2d", "2/3", "1/3", 0.25], ["F", "12i", 0.0284, 0.3861, 0.6541]], "relaxed_in": "r²SCAN+U (U = 1.7 eV on Mn and 1 eV on Cr)", "before_relaxation": {"source": "a calculated one from the Alexandria database", "space_group": "P-31c", "cell": {"a": 5.531, "c": 11.24}, "sites": [["K", "2b", 0, 0, 0], ["Mn", "2c", "1/3", "2/3", 0.25], ["Cr", "2d", "2/3", "1/3", 0.25], ["F", "12i", 0.0266, 0.3867, 0.6533]]}}, "notes_on_the_results": {"notes": ["Through its 6 F, Mn shares edges with 3 Cr. Through its 6 F, Cr shares edges with 3 Mn. That count leaves out K.", "The crystal lies 10 meV per atom above another structure of this formula, one from our own calculations in space group F-43m. That structure has a formation energy of −3.063 eV per atom and 14.4 Å³ per atom, and is listed with 9 atoms in its primitive cell. On its own mesh of k-points, that structure's gap is 3.2 eV in r²SCAN+U (a full calculation may find another magnetic order, and a gap that differs by about 1 eV).", "The relaxed crystal is itself among the listed phases, one from Alexandria.", "The magnetic order is undecided, since the lowest states are too close to rank with confidence.", "Occupations of the d shells' natural orbitals, out of 1 for each spin, with U = 1 eV on Cr and 1.7 eV on Mn: Mn, majority 1.00 × 3, 0.99 × 2 and minority 0.07 × 2, 0.02 × 3; Cr, majority 0.97 × 3, 0.24 × 2 and minority 0.19 × 2, 0.09 × 2, 0.08.", "The band gap is direct, at a point near k = (0.65, −0.33, 0.1). Both edges of the gap belong to the majority spin. Here k is in the reciprocal axes of the conventional cell."]}, "run_times": {"relaxation_and_ground_state": ["The learned potential PET-OMat, first guess at the structure, which DFT may not use (18 atoms): 8 s on 4 vCPUs (Intel Xeon).", "r²SCAN+U single point, 7 runs (18 atoms, spin-polarised): from 9 s to 15 s (both of those: 32 k-points, light settings) on 4 vCPUs (AMD EPYC), summing to 86 s.", "r²SCAN+U single point, 11 runs (spin-polarised): from 7 s (36 atoms, 16 k-points, light settings) to 17 s (72 atoms, 8 k-points, light settings) on 16 vCPUs (AMD EPYC), summing to 2.0 min.", "r²SCAN+U relaxation (18 atoms, 48 k-points, spin-polarised, 6 steps): 16 s on 16 vCPUs (AMD EPYC).", "r²SCAN+U single point with band energies, 2 runs (18 atoms, 196 k-points, spin-polarised): 15 s (bands at 38 k-points) and 15 s (bands at 21 k-points) on 16 vCPUs (AMD EPYC).", "Together these used 51 vCPU-minutes."]}}